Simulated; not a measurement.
{"formula": "RbNpSn2Br8", "space_group": "P2/m", "property": "electric field gradients and quadrupole couplings", "method": {"name": "r²SCAN+U (U = 1 eV on Np)", "program": "dft", "known_error": "In our tests on 74 crystals, none a known magnet or with a U, 83 quadrupole couplings lay typically 10% from the measured ones, but small ones can be far off, and in four salts with nearly degenerate d orbitals Fe's Mössbauer splittings were mostly 1.6 to 3 times too large."}, "notes": ["The gradients are for atoms at rest. Vzz is the tensor's principal value of largest size. A coupling is the size of eQVzz/h, for the isotope's tabulated quadrupole moment Q (Stone, IAEA, INDC(NDS)-0833, 2021). A site's number counts its element's sites in the structure's order.", "Spin–orbit coupling is left out, which can move the gradients at and beside Np and Sn. In our tests it moved some heavy elements' by next to nothing, and Bi's in Bi₂Se₃ by over half.", "The gradients are those of the magnetic state, whose order, uneven filling of the orbitals or slight distortion can give a site a gradient or an asymmetry that the structure's symmetry forbids. Where it makes a site's atoms differ, the largest is given. An NQR line leaves out the hyperfine field of that order, which would split it.", "The remaining notes are on the crystal's structure and ground state.", "The ground state's moments on neptunium are the spins alone, without the orbital moments that spin–orbit coupling brings. The real moments on neptunium, and their order, may be quite different, or they may vanish.", "With spin–orbit coupling a gap in r²SCAN+U is usually too narrow, so it needn't be nearer the real one than the gap without.", "r²SCAN+U can choose the wrong magnetic order, or give one to a crystal that really has none."], "caution": "Some of these results are doubtful; see the notes after them.", "structure": {"cell": {"a": 6.952, "b": 9.177, "c": 7.174, "beta": 91.19}, "sites": [["Rb", "1a", 0, 0, 0], ["Np", "1b", 0, 0.5, 0], ["Sn", "2l", 0.5, 0.246, 0.5], ["Br", "2m", 0.2704, 0, 0.6174], ["Br", "2n", 0.2406, 0.5, 0.6686], ["Br", "4o", 0.2584, 0.2797, 0.1538]], "relaxed_in": "r²SCAN+U (U = 1 eV on Np)", "starting_structure": "a calculated one from the Alexandria database"}, "values": {"sites": {"Rb": {"Vzz_1e21_V_per_m2": -1.41, "asymmetry": 0.6, "isotope": "87Rb", "quadrupole_coupling_size_MHz": 4.57, "highest_NQR_line_MHz": 2.42}, "Np": {"Vzz_1e21_V_per_m2": null}, "Sn": {"Vzz_1e21_V_per_m2": -3.59, "asymmetry": 0.82}, "Br1": {"Vzz_1e21_V_per_m2": -16.8, "asymmetry": 0.93, "Vzz_axis": "at 89° to its shortest bond (to Sn)", "isotope": "79Br", "quadrupole_coupling_size_MHz": 125, "highest_NQR_line_MHz": 71.0}, "Br2": {"Vzz_1e21_V_per_m2": -15.2, "asymmetry": 0.45, "Vzz_axis": "at 81° to its shortest bond (to Np)", "isotope": "79Br", "quadrupole_coupling_size_MHz": 114, "highest_NQR_line_MHz": 58.7}, "Br3": {"Vzz_1e21_V_per_m2": 16.9, "asymmetry": 0.34, "Vzz_axis": "at 28° to its shortest bond (to Np)", "isotope": "79Br", "quadrupole_coupling_size_MHz": 126, "highest_NQR_line_MHz": 64.4}}}, "ground_state": {"method": "r²SCAN+U", "program": "dft", "energy_above_hull_meV_per_atom": 68, "magnetic_order": "ferromagnetic", "kind_of_order_is_decided_in_this_method": false}, "notes_on_the_results": {"notes": ["In 10²¹ V/m², Vzz comes out as −12.3 (asymmetry 0.02) at Np. That isn't given as a value, since the f shell may be partly filled, and this calculation can't be relied on for which of its orbitals are filled.", "By Löwdin's projections, Br1's p orbital along the axis of Vzz holds 1.94 electrons, and the two across it 1.75 each on average; Br2's p orbital along the axis of Vzz holds 1.90 electrons, and the two across it 1.75 each on average; Br3's p orbital along the axis of Vzz holds 1.69 electrons, and the two across it 1.88 each on average. These counts move charge from anions to cations, so they compare only between sites with like neighbours, and to about 0.03 electron. In our tests an imbalance of under 0.2 electron followed the gradient poorly.", "Where the asymmetry is near 1, Vzz's sign and axis say little.", "The remaining notes are on the crystal's structure and ground state.", "The magnetic order is undecided, since the lowest states are too close to rank with confidence.", "The gap depends on the order: in r²SCAN+U and on the same k-points, another state, with opposed spins and no net moment, has a gap that is 0.13 eV wider.", "The electrons with a U may settle in several states, and this is the lowest that a search found in this cell."]}, "run_times": {"this_property": ["r²SCAN+U single point with electric field gradients (12 atoms, 96 k-points, spin-polarised): 76 s on 16 vCPUs (Intel Xeon).", "r²SCAN+U single point (12 atoms, 96 k-points, spin-polarised): 81 s on 16 vCPUs (Intel Xeon).", "Together these used 42 vCPU-minutes."]}}